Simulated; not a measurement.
{"formula": "Pd3Cu2As", "space_group": "Cmmm", "property": "plasma frequency and Fermi velocity", "method": {"name": "r²SCAN", "program": "The DFT code and BoltzTraP2 26.3.1", "known_error": "In our tests on 28 metals, its plasma frequencies missed the measured ones by 13% in the median and were mostly too high, most of all in the magnets Fe and FeSn, at 1.7 and 2.6 times the measured."}, "notes": ["BoltzTraP2 interpolated the bands from 1384 irreducible k-points. The sums over the Fermi surface are at 300 K, without spin–orbit coupling. The plasma frequency is Drude's, unscreened. All electrons are taken to have one mean free path λ, which isn't calculated. Correlations that make electrons heavier are left out."], "values": {"plasma_frequency_eV": 4.03, "rms_fermi_velocity_1e5_m_per_s": 4.38, "resistivity_times_mean_free_path_1e-16_ohm_m2": 14.5, "lowest_plasma_frequency_eV": 3.57, "highest_plasma_frequency_eV": 4.37, "resistivity_times_mean_free_path_along_best_axis_1e-16_ohm_m2": 12.1, "resistivity_times_mean_free_path_along_worst_axis_1e-16_ohm_m2": 17.9}, "structure": {"cell": {"a": 4.406, "b": 13.501, "c": 5.656}, "sites": [["Pd", "4k", 0, 0, 0.2476], ["Pd", "8n", 0, 0.3338, 0.2499], ["Cu", "2b", 0.5, 0, 0], ["Cu", "2c", 0.5, 0, 0.5], ["Cu", "4i", 0, 0.1671, 0], ["As", "4j", 0, 0.1544, 0.5]], "relaxed_in": "r²SCAN", "starting_structure": "a calculated one from the Alexandria database"}, "ground_state": {"method": "r²SCAN", "program": "dft", "energy_above_hull_meV_per_atom": 76, "magnetic_order": "none"}, "notes_on_the_results": {"notes": ["The plasma frequency is 4.37 eV along a, 4.11 along c and 3.57 along b, with a root mean square of 4.03. On their own k-mesh, these sums have 0.45 states per eV and atom at the Fermi level.", "The resistivity times λ is 12.1 × 10⁻¹⁶ Ω m² along a, 14.8 along c and 17.9 along b, with a harmonic mean of 14.5."]}, "run_times": {"this_property": ["r²SCAN single point with band energies, 8 runs (12 atoms, 270 k-points): from 22 s (bands at 320 k-points) to 44 s (bands at 692 k-points) on 16 vCPUs, summing to 4.4 min.", "BoltzTraP2, band interpolation and Boltzmann transport, 4 runs (12 atoms, 6 bands): from 5 s (88 irreducible k-points) to 13 s (1,384 irreducible k-points) on 4 vCPUs (Intel Xeon), summing to 30 s.", "Together these used 72 vCPU-minutes."]}}